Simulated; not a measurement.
{"formula": "SnSe", "space_group": "Pnma", "property": "point defect", "of": {"defect": "Sn on Se's site"}, "method": {"name": "r²SCAN+rVV10 supercell at one k-point, searched from several starting structures in PBEsol, corrected for its size, and set against HSE06's band edges, with the energies of the states that are stable or nearly so from a larger supercell of 96 atoms", "program": "VASP 6.6.1, with our DFT code for the band edges and the permittivity, and pydefect 0.10.1 for the correction", "known_error": "This sort of defect wasn't checked systematically, but donors' levels deeper than 0.1 eV were 0.4 eV from measured ones on average, and anion vacancies' 0.6 eV; formation energies were 0.5 eV off for Schottky and Frenkel pairs, nearly all in halides, and a like calculation of neutral oxygen vacancies was 0.8 eV off; those tests had no larger supercell."}, "notes": ["Charges from +2 to −2 were calculated, in a supercell of 48 atoms whose images lie 10.0 Å apart. There, at one mean-value k-point, away from Γ, VASP relaxed 38 defect structures with PBEsol, and then, with r²SCAN+rVV10, the best at each charge that the defect held. A relaxation stops, often at its first step in the second functional, once it is predicted to gain under 4 meV more in the first or 8 meV in the second, and that gain is counted. One that runs out of steps may have up to 50 meV left. The size correction (after Kumagai and Oba) uses a static permittivity of 26 to 37 by axis."], "caution": "Some of these results are doubtful; see the notes after them.", "structure": {"cell": {"a": 11.528, "b": 4.121, "c": 4.577}, "sites": [["Sn", "4c", 0.1179, 0.25, 0.1162], ["Se", "4c", 0.3536, 0.25, 0.0145]], "relaxed_in": "r²SCAN+rVV10", "starting_structure": "a calculated one from the Materials Project"}, "values": {"host_band_gap_eV": 1.04, "stable_charges": null, "transition_levels": [{"charges": "+2/+1", "above_valence_band_eV": null, "below_conduction_band_eV": null}, {"charges": "+1/0", "above_valence_band_eV": null, "below_conduction_band_eV": null}, {"charges": "0/-1", "above_valence_band_eV": 0.53, "below_conduction_band_eV": 0.51}, {"charges": "-1/-2", "above_valence_band_eV": 0.71, "below_conduction_band_eV": 0.34}], "formation_energy_with_fermi_level_at_valence_band_top_eV": {"+2": null, "+1": 1.36, "0": 1.57, "-1": 2.1, "-2": 2.81}, "formation_energy_with_fermi_level_in_mid_gap_eV": 1.57, "growth_for_these_energies": {"favours_the_defect": "most", "chemical_potentials_from_elements_at_0_K_eV": {"Sn": 0.0, "Se": -0.96}, "in_equilibrium_with": ["elemental Sn"]}, "opposite_growth": {"chemical_potentials_from_elements_at_0_K_eV": {"Sn": -0.58, "Se": -0.37}, "in_equilibrium_with": ["solid SnSe₂ from the Materials Project"], "adds_to_formation_energy_eV": 1.17}, "unpaired_electrons": {"+2": 0, "+1": 1, "0": 0, "-1": 1, "-2": 0}, "capture_of_a_carrier": {"charge_before": -1, "captures": "hole", "zero_phonon_line_eV": 0.53, "relaxation_energy_eV": 0.15, "mean_phonon_energy_meV": 13, "huang_rhys_factor": null, "classical_barrier_to_nonradiative_capture_eV": null, "emission_peak_if_radiative_eV": 0.39, "emission_width_at_300_K_eV": 0.21}}, "ground_state": {"method": "r²SCAN+rVV10", "program": "our DFT code", "energy_above_hull_meV_per_atom": 0, "magnetic_order": "none"}, "notes_on_the_results": {"notes": ["Aligned by the mean electrostatic potential, HSE06's valence-band top lies 0.12 eV below r²SCAN+rVV10's, and its conduction-band bottom 0.06 eV above r²SCAN+rVV10's, whose gap is 0.87 eV with the supercell's settings. These values leave out spin–orbit coupling, which narrows the ground state's gap by 0.03 eV. Unless it is said below, a deep level stays put while those edges move, so its depth changes by that edge's shift.", "With r²SCAN+rVV10, VASP also relaxed the states that are stable or nearly so in a larger supercell, of 96 atoms whose images lie 14.7 Å apart, and corrected them likewise. That changed their energies by +0.07 eV at +2, +0.11 eV at +1, +0.06 eV at 0, −0.03 eV at −1 and −0.07 eV at −2. The results include those changes, while the structures, the relaxation that follows a capture and any other state's energy are the first cell's. Counting from the valence-band top, the first cell alone gave (+1/0) at 0.26 eV; (0/−1) at 0.62 eV; (−1/−2) at 0.75 eV. Not all of that is settled.", "At a charge of +2 the hole has a wide orbital made of the band's own states, so that hole's energy is counted from the valence-band top, and moves with it from r²SCAN to HSE06.", "At a charge of −2, it has 6 Sn at 2.84 to 3.30 Å, where Se had 4 Sn at 2.76 to 3.48 Å. At a charge of −1, with one unpaired electron, it has 6 Sn at 2.86 to 3.39 Å, where Se had 4 Sn at 2.76 to 3.48 Å. At a charge of 0, it has 6 Sn at 2.88 to 3.44 Å, where Se had 4 Sn at 2.76 to 3.48 Å. At a charge of +1, with one unpaired electron, it has 1 Se at 2.90 Å and 6 Sn at 2.93 to 3.53 Å, where Se had 5 Sn at 2.76 to 3.48 Å, and lies 0.6 Å off the site. At a charge of +2, it has 1 Se at 2.89 Å and 5 Sn at 2.94 to 3.36 Å, where Se had 5 Sn at 2.76 to 3.46 Å, and lies 0.6 Å off the site.", "At a charge of −1 the defect can capture a hole from the valence-band top, which frees 0.53 eV. The atoms then move, by 3.8 amu^½ Å in mass-weighted distance, and give 0.15 eV to phonons, so the emission peaks at 0.39 eV. Of that relaxation, 0.05 eV is the correction for the cell's size, mostly for the ions' polarisation beyond it. The motion and its forces are only those within the cell. By the forces that set off that motion, the phonons' mean energy is 13 meV. That makes the band 0.10 eV wide at half its height in the cold, and 0.21 eV at 300 K. The classical barrier to capture and the Huang–Rhys factor are too sensitive to the small forces that were left on the initial structure to be given. Any error in HSE06's gap passes into these energies. Stiff modes rule the phonons' mean energy, so a Huang–Rhys factor made from it would be a lower bound. In our tests in GaN, this method's emission peaks were 0.15 to 0.9 eV too low.", "This method gives each carrier all of its band edge's move from r²SCAN to HSE06, or none of it, though a carrier may really take a part. Carriers in a wide orbital are given all of it, which raises the calculated state by 0.2 eV at a charge of +2, and may be too much. So the energy at a charge of +2 turns on that, and isn't settled. That leaves the list of stable charges and the levels (+2/+1) and (+1/0) unsettled.", "These numbers aren't settled, and are only for information. The charges that came out stable are +2, +1, 0, −1 and −2. With the Fermi level at the valence-band top, the formation energy came out at 1.21 eV at a charge of +2. Counted from the valence-band top, the runs put the level (+2/+1) at 0.15 eV and the level (+1/0) at 0.21 eV.", "The charge −1 is stable by only 0.09 eV, which is within this method's error, so it may not be stable at all. Only the nearest neighbours are listed, so longer bonds may be left out.", "The remaining notes are on the crystal's structure and ground state.", "At its size, the gap in r²SCAN+rVV10 is typically 20 to 40% too narrow, by our tests, and can be under half the real one."]}, "run_times": {"this_property": ["Our DFT code, r²SCAN single point, 2 runs (8 atoms): 13 s (192 k-points) and 19 s (48 k-points) on 4 vCPUs.", "Our DFT code, r²SCAN single point with band energies, 4 runs (8 atoms): from 7 s (96 k-points, bands at 4 k-points) to 11 s (48 k-points, bands at 50 k-points) on 4 vCPUs, summing to 35 s.", "Our DFT code, HSE06 single point with band energies (8 atoms, 72 k-points, bands at 7 k-points): 93 s on 16 vCPUs (AMD EPYC).", "Our DFT code, r²SCAN DFPT Γ-point phonons, permittivity and Born charges with their ground state (8 atoms, 100 k-points, 440-point k-mesh for the density and further k-points of its own for the field's response): 1.7 min on 16 vCPUs (AMD EPYC).", "pydefect, finite-size charge corrections, 32 runs: 2 to 3 s each on 4 vCPUs, summing to 68 s.", "Its runs, timed or not, include those on the perfect crystal, and any on an element, but not those behind its hull of competing phases."]}}